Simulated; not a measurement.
{"formula": "PdSiF6", "space_group": "R-3", "property": "lattice thermal conductivity", "of": {"temperature_K": 600}, "method": {"name": "the phonons' Boltzmann equation with three-phonon, four-phonon and isotope scattering but none by spins, and wave-like tunnelling between branches, on forces from r²SCAN", "program": "The DFT code, phono3py 4.13 and FourPhonon 1.3, with our own scripts for the force constants", "known_error": "In our test of r²SCAN near 300 K on 7 crystals with such strongly damped phonons, it was typically a factor of 1.4 from the measured value, and mostly too low. None of those was a metal or a magnet, or held hydrogen."}, "notes": ["The crystal is taken as perfectly ordered, and any mixing of its elements on one kind of site, as in a solid solution, would usually lower the conductivity, and greatly if their masses differ widely.", "The conductivity is a mean over directions, for the perfect lattice as it is at 0 K, whether or not that survives to this temperature.", "The force constants were fitted to the forces in 170 randomly displaced supercells, with Born charges found by perturbation theory with PBEsol+U, on the crystal as relaxed in that, with a U of 3.5 eV on Pd.", "The forces are those of the ferromagnetic state that was calculated, at 0 K. Heat that the spins carry is left out, and so is their scattering of phonons. That scattering would lower the lattice's part, above all where the spins are disordered. In our test at 300 K, MnF₂, MnO and MnTe, and NiO and Fe₂O₃ with a U, came out at 0.7 to 1.4 times their measured conductivities, but Cr₂O₃ at 3.4 times.", "The strongest bonds set the cubic forces' share, which says little of a loosely held atom.", "The carriers' medians are weighted by the heat that each mode carries, and that of the free path needn't be the product of the other two. These medians follow whichever modes still carry the heat, so more scattering can raise them.", "Branches are counted from the lowest at each wavevector.", "The phonons' mesh has 1,089 wavevectors, and a listed mode's share of the heat is that of all its equivalent wavevectors together. The modes nearest Γ also stand for the longer waves that the mesh misses, so their shares, and those of the lowest frequencies, depend on the mesh. The four-phonon rates are sampled at random, so the lifetime and share of a mode that is scattered mostly that way can be far off.", "Tunnelling between branches is in the conductivity, and is left out of the shares of the heat and of the medians.", "The heat capacity and the diffusivity too are the vibrations' alone.", "Wavevectors q are in the reciprocal axes of the conventional cell.", "The remaining notes are on the crystal's structure and ground state.", "r²SCAN can choose the wrong magnetic order, or give one to a crystal that really has none."], "caution": "Some of these results are doubtful; see the notes after them.", "values": {"conductivity_W_per_m_K": 3.8, "conductivity_by_axis_W_per_m_K": {"a": 3.5, "b": 3.5, "c": 4.3}, "isotopically_pure_conductivity_W_per_m_K": 3.8, "conductivity_in_100_nm_grains_W_per_m_K": 2.8, "conductivity_by_axis_within_one_100_nm_grain_W_per_m_K": {"a": 2.6, "b": 2.6, "c": 3.2}, "frequency_below_which_heat_is_carried_in_100_nm_grains_cm-1": {"50%": 57, "90%": 168}, "percent_of_heat_by_the_lowest_three_branches_in_100_nm_grains": 85, "lattice_thermal_diffusivity_mm2_per_s": 1.2, "isochoric_heat_capacity_MJ_per_m3_K": 3.28, "heat_carriers": {"median_free_path_nm": 21, "median_speed_km_per_s": 3.5, "median_lifetime_ps": 5.8, "percent_of_heat_capacity_that_carries_half_the_heat": 0.65}, "frequency_below_which_heat_is_carried_cm-1": {"50%": 45, "90%": 137}, "percent_of_heat_by_frequency_cm-1": {"0 to 50": 54, "50 to 100": 35, "100 to 150": 3, "150 to 200": 3, "200 to 250": 1, "250 to 300": 0, "over 300": 5}, "percent_of_heat_by_branch": {"1": 45, "2": 30, "3": 13, "4": 2, "5": 1, "6": 1, "7 to 24": 7}, "modes_that_carry_the_most_heat": [{"branch": 1, "at": "q = (1/11, 0, 0)", "equivalent_wavevectors": 6, "frequency_cm-1": 16, "speed_km_per_s": 3.7, "lifetime_ps": 66, "percent_of_heat": 10.5}, {"branch": 2, "at": "q = (1/11, 0, 0)", "equivalent_wavevectors": 6, "frequency_cm-1": 24, "speed_km_per_s": 5.1, "lifetime_ps": 20, "percent_of_heat": 6.0}, {"branch": 3, "at": "q = (1/11, 0, 0)", "equivalent_wavevectors": 6, "frequency_cm-1": 33, "speed_km_per_s": 5.4, "lifetime_ps": 12, "percent_of_heat": 4.1}, {"branch": 2, "at": "q = (0, 1/11, 1/3)", "equivalent_wavevectors": 6, "frequency_cm-1": 29, "speed_km_per_s": 4.0, "lifetime_ps": 16, "percent_of_heat": 3.1}, {"branch": 1, "at": "q = (1/11, 1/11, 0)", "equivalent_wavevectors": 6, "frequency_cm-1": 25, "speed_km_per_s": 3.2, "lifetime_ps": 28, "percent_of_heat": 2.7}, {"branch": 1, "at": "q = (0, 1/11, 1/3)", "equivalent_wavevectors": 6, "frequency_cm-1": 20, "speed_km_per_s": 2.3, "lifetime_ps": 34, "percent_of_heat": 2.0}, {"branch": 1, "at": "q = (2/11, 0, 0)", "equivalent_wavevectors": 6, "frequency_cm-1": 30, "speed_km_per_s": 3.5, "lifetime_ps": 18, "percent_of_heat": 1.9}, {"branch": 3, "at": "q = (0, 0, 1/3)", "equivalent_wavevectors": 2, "frequency_cm-1": 38, "speed_km_per_s": 4.4, "lifetime_ps": 17, "percent_of_heat": 1.7}], "heat_capacity_weighted_anharmonic_linewidth_percent_of_frequency": 5.0, "cubic_forces_at_classical_thermal_displacements_percent_of_harmonic": 22, "four_phonon_percent_of_heat_carrying_phonons_scattering": 26, "tunnelling_percent_of_conductivity": 10}, "structure": {"cell": {"a": 4.914, "c": 13.374}, "sites": [["Pd", "3a", 0, 0, 0], ["Si", "3b", 0, 0, 0.5], ["F", "18f", -0.0028, 0.2804, 0.5729]], "relaxed_in": "r²SCAN", "starting_structure": "a calculated one from the Alexandria database"}, "ground_state": {"method": "r²SCAN", "program": "dft", "energy_above_hull_meV_per_atom": 0, "magnetic_order": "ferromagnetic", "kind_of_order_is_decided_in_this_method": false}, "notes_on_the_results": {"notes": ["The conductivity would be 34% higher without four-phonon scattering, and 1% higher in the relaxation-time approximation.", "Our own correction for the longest sound waves, which phono3py's mesh samples poorly, gives 13% of the conductivity.", "The grains' walls are taken to scatter every phonon. The conductivity in grains includes 0.37 W/(m K) of tunnelling, which was calculated again with the walls' scattering added to the modes' widths. The values by axis within one grain include tunnelling.", "Tunnelling isn't calculated again for the mean values without four-phonon scattering and with one isotope of each element, but is held at 0.37 W/(m K).", "By the fitted force constants, the lowest optical mode at Γ is 142 cm⁻¹, with 100% of its kinetic energy on F; and the lowest mode of the waves that double the cell, at q = (0, 1/2, 1), is 77 cm⁻¹, moving the atoms mostly perpendicular to c, with 48% of its kinetic energy on Pd, 41% on F and 11% on Si. A mode can be low because its atoms are heavy, so these shares needn't show which atom is held most loosely.", "At 600 K its phonons are strongly damped. Heat then also shifts their frequencies, which is left out, and can change the value by a third or more.", "A separate calculation of its harmonic spectrum, by frozen waves, found no imaginary mode at its own wavevectors.", "The remaining notes are on the crystal's structure and ground state.", "The magnetic order is undecided, since the lowest states are too close to rank with confidence.", "The gap depends on the order: in r²SCAN and on the same k-points, another state, with opposed spins and no net moment, has a gap that is 0.05 eV wider.", "Without a U, the gap in r²SCAN of a compound with moments on an open d shell can be several times too narrow."]}, "run_times": {"this_property": ["Drawing of randomly displaced supercells: 1 s on 4 vCPUs (Intel Xeon).", "r²SCAN single point, 120 runs (spin-polarised): from 5 s (32 atoms, 12 k-points) to 18 s (40 atoms, 9 k-points) on 16 vCPUs, summing to 18 min.", "r²SCAN single point, 54 runs (spin-polarised): from 12 s (24 atoms, 12 k-points) to 28 s (40 atoms, 6 k-points) on 4 vCPUs, summing to 15 min.", "PBEsol+U single point, 2 runs (8 atoms, spin-polarised): 7 s (100 k-points) and 9 s (432 k-points) on 4 vCPUs (Intel Xeon).", "PBEsol+U relaxation (8 atoms, 100 k-points, spin-polarised, 7 steps): 9 s on 4 vCPUs (Intel Xeon).", "PBEsol+U single point with band energies, 3 runs (8 atoms, 432 k-points, spin-polarised): from 12 s (bands at 19 k-points) to 17 s (bands at 138 k-points) on 4 vCPUs (Intel Xeon), summing to 42 s.", "PBEsol+U DFPT permittivity and Born charges with their ground state (8 atoms, 100 k-points, further k-points of its own for the field's response, spin-polarised): 9 s on 16 vCPUs (AMD EPYC).", "phono3py and FourPhonon, phonon Boltzmann transport with three-phonon scattering and randomly sampled four-phonon processes, after a fit of force constants to given forces (8 atoms, 1,089 three-phonon q-points): 3.2 min on 16 vCPUs (Intel Xeon).", "Together these used 6.9 vCPU-hours."]}}